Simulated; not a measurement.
{"formula": "Sr2CeUO6", "space_group": "P2_1/c", "property": "electric field gradients and quadrupole couplings", "method": {"name": "r²SCAN+U (U = 1 eV on Ce and 1 eV on uranium)", "program": "dft", "known_error": "In our tests on 74 crystals, none a known magnet or with a U, 83 quadrupole couplings lay typically 10% from the measured ones, but small ones can be far off, and in four salts with nearly degenerate d orbitals Fe's Mössbauer splittings were mostly 1.6 to 3 times too large."}, "notes": ["The gradients are for atoms at rest. Vzz is the tensor's principal value of largest size. A coupling is the size of eQVzz/h, for the isotope's tabulated quadrupole moment Q (Stone, IAEA, INDC(NDS)-0833, 2021). A site's number counts its element's sites in the structure's order.", "Spin–orbit coupling is left out, which can move the gradients at and beside Ce and U. In our tests it moved some heavy elements' by next to nothing, and Bi's in Bi₂Se₃ by over half.", "The gradients are those of the magnetic state, whose order, uneven filling of the orbitals or slight distortion can give a site a gradient or an asymmetry that the structure's symmetry forbids. Where it makes a site's atoms differ, the largest is given. An NQR line leaves out the hyperfine field of that order, which would split it.", "The remaining notes are on the crystal's structure and ground state.", "The ground state's moments on uranium are the spins alone, without the orbital moments that spin–orbit coupling brings. The real moments on uranium, and their order, may be quite different, or they may vanish.", "In our tests on UO₂, CeO₂ and CeF₃, the gap in r²SCAN+U was about 1 to 3 eV too narrow (against the measured gaps in Chen and Kaltsoyannis, J. Phys. Chem. C 126, 11426, 2022; Lukens et al., Chemical Science, 2023; and Itoh et al., Journal of Luminescence, 2009).", "With spin–orbit coupling a gap in r²SCAN+U is usually too narrow, so it needn't be nearer the real one than the gap without.", "r²SCAN+U can choose the wrong magnetic order, or give one to a crystal that really has none."], "caution": "The crystal's structure or ground state is in some doubt; see the notes after the results.", "values": {"sites": {"Sr": {"Vzz_1e21_V_per_m2": -6.0, "asymmetry": 0.51, "isotope": "87Sr", "quadrupole_coupling_size_MHz": 44.3, "highest_NQR_line_MHz": 7.22}, "Ce": {"Vzz_1e21_V_per_m2": null}, "U": {"Vzz_1e21_V_per_m2": null}, "O1": {"Vzz_1e21_V_per_m2": -0.54, "asymmetry": 0.2, "Vzz_axis": "at 52° to its shortest bond (to U)", "isotope": "17O", "quadrupole_coupling_size_MHz": 0.337, "highest_NQR_line_MHz": 0.1}, "O2": {"Vzz_1e21_V_per_m2": 1.44, "asymmetry": 0.54, "Vzz_axis": "at 85° to its shortest bond (to U)", "isotope": "17O", "quadrupole_coupling_size_MHz": 0.889, "highest_NQR_line_MHz": 0.254}, "O3": {"Vzz_1e21_V_per_m2": 1.39, "asymmetry": 0.61, "Vzz_axis": "at 87° to its shortest bond (to U)", "isotope": "17O", "quadrupole_coupling_size_MHz": 0.861, "highest_NQR_line_MHz": 0.243}}}, "structure": {"cell": {"a": 6.026, "b": 6.212, "c": 10.532, "beta": 124.87}, "sites": [["Sr", "4e", 0.2616, 0.0484, 0.7478], ["Ce", "2a", 0, 0, 0], ["U", "2d", 0.5, 0, 0.5], ["O", "4e", 0.1516, 0.0506, 0.2639], ["O", "4e", 0.2665, 0.6876, 0.0552], ["O", "4e", 0.3805, 0.214, 0.0661]], "relaxed_in": "r²SCAN+U (U = 1 eV on Ce and 1 eV on uranium)", "starting_structure": "a calculated one from the Alexandria database"}, "ground_state": {"method": "r²SCAN+U", "program": "dft", "energy_above_hull_meV_per_atom": 0, "magnetic_order": "ferrimagnetic"}, "notes_on_the_results": {"notes": ["In 10²¹ V/m², Vzz comes out as +5.92 (asymmetry 0.43) at Ce and +13.2 (asymmetry 0.33) at U. That isn't given as a value, since the f shell may be partly filled, and this calculation can't be relied on for which of its orbitals are filled.", "By Löwdin's projections, O1's p orbital along the axis of Vzz holds 1.62 electrons, and the two across it 1.63 each on average; O2's p orbital along the axis of Vzz holds 1.63 electrons, and the two across it 1.62 each on average; O3's p orbital along the axis of Vzz holds 1.64 electrons, and the two across it 1.62 each on average. These counts move charge from anions to cations, so they compare only between sites with like neighbours, and to about 0.03 electron. In our tests an imbalance of under 0.2 electron followed the gradient poorly.", "The remaining notes are on the crystal's structure and ground state.", "The electrons with a U may settle in several states, and this is the lowest that a search found in this cell."]}, "run_times": {"this_property": ["r²SCAN+U single point with electric field gradients (20 atoms, 120 k-points, spin-polarised): 2.3 min on 16 vCPUs (Intel Xeon).", "r²SCAN+U single point (20 atoms, 120 k-points, spin-polarised): 45 s on 16 vCPUs (AMD EPYC).", "Together these used 49 vCPU-minutes."]}}